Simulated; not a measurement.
{"formula": "RbO3", "space_group": "P2_1", "property": "electric field gradients and quadrupole couplings", "method": {"name": "r²SCAN", "program": "dft", "known_error": "In our tests on 74 crystals, none a known magnet or with a U, 83 quadrupole couplings lay typically 10% from the measured ones, but small ones can be far off, and in four salts with nearly degenerate d orbitals Fe's Mössbauer splittings were mostly 1.6 to 3 times too large."}, "notes": ["The gradients are for atoms at rest. Vzz is the tensor's principal value of largest size. A coupling is the size of eQVzz/h, for the isotope's tabulated quadrupole moment Q (Stone, IAEA, INDC(NDS)-0833, 2021). A site's number counts its element's sites in the structure's order.", "The gradients are those of the magnetic state, whose order, uneven filling of the orbitals or slight distortion can give a site a gradient or an asymmetry that the structure's symmetry forbids. Where it makes a site's atoms differ, the largest is given. An NQR line leaves out the hyperfine field of that order, which would split it.", "The remaining notes are on the crystal's structure and ground state.", "r²SCAN can choose the wrong magnetic order, or give one to a crystal that really has none."], "caution": "The crystal's structure or ground state is in some doubt; see the notes after the results.", "values": {"sites": {"Rb": {"Vzz_1e21_V_per_m2": -1.63, "asymmetry": 0.63, "Vzz_axis": "towards a neighbouring O", "isotope": "87Rb", "quadrupole_coupling_size_MHz": 5.25, "highest_NQR_line_MHz": 2.79}, "O1": {"Vzz_1e21_V_per_m2": 29.2, "asymmetry": 0.46, "isotope": "17O", "quadrupole_coupling_size_MHz": 18.1, "highest_NQR_line_MHz": 5.22}, "O2": {"Vzz_1e21_V_per_m2": 29.0, "asymmetry": 0.48, "isotope": "17O", "quadrupole_coupling_size_MHz": 17.9, "highest_NQR_line_MHz": 5.16}, "O3": {"Vzz_1e21_V_per_m2": 18.7, "asymmetry": 0.67, "isotope": "17O", "quadrupole_coupling_size_MHz": 11.6, "highest_NQR_line_MHz": 3.23}}}, "structure": {"cell": {"a": 4.359, "b": 5.922, "c": 5.533, "beta": 99.9}, "sites": [["Rb", "2a", 0.0545, 0, 0.2285], ["O", "2a", 0.2261, 0.4933, 0.3248], ["O", "2a", 0.4841, 0.1821, 0.9073], ["O", "2a", 0.5139, 0.5338, 0.2759]], "relaxed_in": "r²SCAN", "starting_structure": "a calculated one from the Materials Cloud three-dimensional crystals database, as copied in the data set Massive Atomic Diversity"}, "ground_state": {"method": "r²SCAN", "program": "dft", "energy_above_hull_meV_per_atom": 45, "magnetic_order": "antiferromagnetic"}, "notes_on_the_results": {"notes": ["The remaining notes are on the crystal's structure and ground state.", "Where a spin is spread over several atoms, as here, the gap in r²SCAN was typically about half of HSE06's in our tests."]}, "run_times": {"this_property": ["r²SCAN single point with electric field gradients (8 atoms, 280 k-points, spin-polarised): 26 s on 16 vCPUs (AMD EPYC)."]}}